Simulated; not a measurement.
{"formula": "InAlSb2", "space_group": "I-42d", "property": "point defect", "of": {"defect": "Sb on In's site"}, "method": {"name": "HSE06 supercell at one k-point, with the atoms held where r²SCAN+rVV10 left them after a search in PBEsol, and corrected for its size", "program": "VASP 6.6.1, with our DFT code for the band gap and the permittivities, and pydefect 0.10.1 for the correction", "known_error": "This sort of defect wasn't checked systematically, but donors' levels deeper than 0.1 eV were 0.3 eV from measured ones on average, and anion vacancies' 0.5 eV."}, "notes": ["Charges from +2 to 0 were calculated, in a supercell of 48 atoms whose images lie 11.8 Å apart. There, at one mean-value k-point, away from Γ, VASP relaxed seven defect structures with PBEsol, and then, with r²SCAN+rVV10, the best at each charge that the defect held. A relaxation stops, often at its first step in the second functional, once it is predicted to gain under 4 meV more in the first or 8 meV in the second, and that gain is counted. One that runs out of steps may have up to 50 meV left. The size correction (after Kumagai and Oba) uses a static permittivity of 13.6 to 13.8 by axis.", "Only the nearest neighbours are listed, so longer bonds may be left out.", "The remaining notes are on the crystal's structure and ground state.", "Without spin–orbit coupling, a narrow gap in r²SCAN+rVV10 of a compound of Sb, Te, Hg or Tl can be too wide as well as too narrow.", "With spin–orbit coupling a gap in r²SCAN+rVV10 is usually too narrow, so it needn't be nearer the real one than the gap without."], "caution": "Some of these results are doubtful; see the notes after them.", "structure": {"cell": {"a": 6.335, "c": 12.634}, "sites": [["In", "4a", 0, 0, 0], ["Al", "4b", 0, 0, 0.5], ["Sb", "8d", 0.271, 0.25, 0.125]], "relaxed_in": "r²SCAN+rVV10", "starting_structure": "a calculated one from the Alexandria database"}, "values": {"host_band_gap_eV": 1.33, "stable_charges": [2, 1, 0], "further_charges_may_be_stable": true, "transition_levels": [{"charges": "+2/+1", "above_valence_band_eV": 0.37, "below_conduction_band_eV": 0.96}, {"charges": "+1/0", "above_valence_band_eV": 0.75, "below_conduction_band_eV": 0.58}]}, "ground_state": {"method": "r²SCAN+rVV10", "program": "our DFT code", "energy_above_hull_meV_per_atom": 0, "magnetic_order": "none"}, "notes_on_the_results": {"notes": ["VASP then ran HSE06 on three of the defect's structures and on the perfect cell, with the atoms held. Those are the states that were stable in r²SCAN or might become so, and the hybrid hasn't tested any other charge. The valence-band top is the perfect cell's highest level, moved by r²SCAN's step from its k-point to the true top, and the gap of 1.3 eV is HSE06's by our DFT code. These values leave out spin–orbit coupling, which narrows the ground state's gap by 0.20 eV.", "As the Fermi level rises through the gap, the defect's charge goes from +2 to +1, then 0. (+2/+1) lies 0.37 eV above the valence-band top and 0.96 eV below the conduction-band bottom. (+1/0) lies 0.75 eV above the valence-band top and 0.58 eV below the conduction-band bottom. No negative state was found to be stable in the gap.", "Counting from the valence-band top, the study from r²SCAN+rVV10's energies, in the same gap, has (+2/+1) at 0.25 eV; (+1/0) at 0.66 eV.", "At a charge of +2, it has 4 Sb at 2.86 Å, where In had 4 Sb at 2.82 Å. At a charge of +1, with one unpaired electron and 81% of the atoms' spin on five Sb, it has 4 Sb at 2.92 Å, where In had 4 Sb at 2.82 Å. At a charge of 0, it has 4 Sb at 2.95 Å, where In had 4 Sb at 2.82 Å.", "No run was made at a negative charge, since the search stops where PBEsol shows no level of the defect's own for more electrons, so such a state isn't ruled out."]}, "run_times": {"this_property": ["Our DFT code, r²SCAN single point, 2 runs (8 atoms): 6 s (36 k-points) and 11 s (147 k-points) on 4 vCPUs (AMD EPYC).", "Our DFT code, r²SCAN single point with band energies, 3 runs (8 atoms): from 6 s (36 k-points, bands at 7 k-points) to 11 s (36 k-points, bands at 39 k-points) on 4 vCPUs (AMD EPYC), summing to 26 s.", "Our DFT code, HSE06 single point with band energies (8 atoms, 75 k-points, bands at 2 k-points): 57 s on 16 vCPUs (AMD EPYC).", "Our DFT code, r²SCAN DFPT Γ-point phonons, permittivity and Born charges with their ground state (8 atoms, 5×5×5 k-mesh, further k-points of its own for the field's response): 41 s on 16 vCPUs (AMD EPYC).", "pydefect, finite-size charge corrections, 7 runs: 2 to 3 s each on 4 vCPUs (AMD EPYC), summing to 16 s.", "Its runs, timed or not, include those on the perfect crystal, and the semilocal search for the defect's structures."]}}